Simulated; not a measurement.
{"formula": "ZnSb2O6", "space_group": "P4_2/mnm", "property": "relaxed structure and ground state", "method": {"name": "PBEsol", "program": "VASP 6.6.1", "in_general": "The crystal is relaxed with density functional theory in VASP, a plane-wave PAW code, using PBEsol, a GGA functional, with spin. DFT starts from a learned potential's guess (PET-MAD or PET-OMat) where that lies near the starting structure, and from the starting structure too where the guess goes far. A few collinear magnetic orders are tried wherever a moment survives, and the relaxation keeps the starting symmetry unless such an order lowers it. All this is at 0 K, for perfectly ordered crystals, without zero-point energy, spin–orbit coupling, a Hubbard U or long-range dispersion forces. VASP gives the energies, forces and stresses, and our own optimiser moves the atoms and the cell, with the stress corrected for the finite cutoff."}, "structure": {"cell": {"a": 4.696, "c": 9.335}, "sites": [["Zn", "2a", 0, 0, 0], ["Sb", "4e", 0, 0, 0.3323], ["O", "4f", 0.3101, 0.3101, 0], ["O", "8j", 0.3019, 0.3019, 0.328]], "relaxed_in": "PBEsol", "starting_structure": "a measured one from the Crystallography Open Database", "before_relaxation": {"space_group": "P4_2/mnm", "cell": {"a": 4.664, "c": 9.263}, "sites": [["Zn", "2a", 0, 0, 0], ["Sb", "4e", 0, 0, 0.3322], ["O", "4f", 0.315, 0.315, 0], ["O", "8j", 0.304, 0.304, 0.325]]}}, "values": {"volume_Å3_per_atom": 11.44, "density_g_per_cm3": 6.53, "formation_energy_eV_per_atom": -1.466, "band_gap_eV": 0.8, "least_direct_gap_eV": 0.8, "magnetic_order": "none"}, "measured": ["Measured at an unlisted temperature: a = 4.664 Å and c = 9.263 Å (Ercit et al., The Canadian Mineralogist, 2002; COD 9004697). The relaxed volume is 2.2% larger. In the measured cell, the relaxed fractional coordinates put every atom within 0.04 Å of its measured place."], "notes_on_the_results": {"notes": ["Relaxed ZnSb₂O₆: space group P4_2/mnm, 18 atoms in the primitive cell, 11.44 Å³ per atom, 6.53 g/cm³", "Neighbours: Zn has 6 O (2 at 2.06 and 4 at 2.08 Å) [ZnO₆ octahedron, angles 79 to 101°]. Sb has 6 O (2 at 1.99 and 4 at 2.01 Å) [SbO₆ octahedron, angles 78 to 100°]. O1 has 2 Sb at 2.01 Å and 1 Zn at 2.06 Å. O2 has 2 Sb at 1.99 and 2.01 Å and 1 Zn at 2.08 Å. The shortest Zn–Sb distance is 3.10 Å and Sb–Sb 3.13 Å.", "Formation energy: −1.466 eV per atom, from hcp Zn (space group P6_3/mmc), rhombohedral Sb (space group R-3m) and O₂ molecules.", "Magnetism: no moments survive from a start with parallel spins.", "Band gap (PBEsol): 0.80 eV, direct, at Γ."]}, "run_times": {"this_calculation": ["VASP, PBEsol single point, 3 runs (18 atoms): from 34 s (100 k-points) to 45 s (128 k-points) on 32 vCPUs (Intel Xeon), summing to 2.1 min.", "The learned potential PET-OMat, finite-difference Hessian to precondition DFT's relaxation (18 atoms): 10 s on 4 vCPUs (AMD EPYC).", "VASP, PBEsol relaxation (18 atoms, 75 k-points, 3 steps): 3.9 min on 32 vCPUs (AMD EPYC).", "VASP, PBEsol single point with band energies (18 atoms, 100 k-points, bands at 87 k-points): 2.9 min on 32 vCPUs (AMD EPYC).", "Together these used 4.7 vCPU-hours."]}}